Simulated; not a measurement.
{"formula": "Ba3Pd7Au2", "space_group": "R-3m", "property": "orbital make-up of the electronic states", "method": {"name": "r²SCAN, with Löwdin's projections of the states", "program": "our DFT code", "known_error": "In our tests on 61 crystals, our DFT code and VASP agreed within 0.05 eV on a centre and 1 point on a share nine times in ten, but another choice of orbitals often changes a share by 10 to 60% of itself, and typically moves a centre by 0.1 eV, or by 0.3 for an early metal's d and 0.7 for a metal's p."}, "notes": ["Our DFT code projects the states on free atoms' orbitals, made orthogonal by Löwdin's method, and our own script averages over energy, so counts and shares are approximate.", "A shell's centre is the mean energy of the middle 80% of its filled states, over all its element's atoms, and its marks are the means around their 10% and 90% points. Its count includes its share of the bonds, so a formally empty shell has one too.", "Energies are from the Fermi level, and states are counted down to −12 eV, or −17 for Ba 5p. A shell may have gaps between its marks, so its centre is a mean and needn't be a level. Weight in a distant band can pull a mark far out, and the centre too.", "Densities of states are of both spins, and are converged to about 5%, except beside narrow peaks and in dips. Those at the Fermi level are averaged over about 0.1 eV, so beside a steep edge they take in its tail.", "The rest of the states lies in shells that aren't named, such as most elements' outer s, or in no orbital, as between the atoms. Most metals' empty p shells aren't projected on, so their neighbours' counts and shares take in part of that weight.", "The empty d shell of Ba is projected on for the shares, and not for the counts.", "The d shell of Ba is wide enough to take in part of the neighbours' states, so its weight at the Fermi level can be too high.", "These states are calculated without spin–orbit coupling, which would split Au 5d and Ba 5p."], "structure": {"cell": {"a": 5.669, "c": 27.123}, "sites": [["Ba", "3a", 0, 0, 0], ["Ba", "6c", 0, 0, 0.139], ["Pd", "3b", 0, 0, 0.5], ["Pd", "18h", 0.1663, 0.8337, 0.4161], ["Au", "6c", 0, 0, 0.3326]], "relaxed_in": "r²SCAN", "starting_structure": "a calculated one from the Alexandria database"}, "values": {"filled_shells": {"Ba 5p": {"electrons_per_atom": 6.0, "centre_eV": -13.41, "lower_mark_eV": -13.9, "upper_mark_eV": -12.3}, "Pd 4d": {"electrons_per_atom": 9.5, "centre_eV": -2.26, "lower_mark_eV": -3.9, "upper_mark_eV": -1.0}, "Au 5d": {"electrons_per_atom": 9.8, "centre_eV": -4.14, "lower_mark_eV": -5.1, "upper_mark_eV": -2.0}}, "states_at_the_fermi_level_per_eV_per_atom": 0.22, "mean_states_per_eV_per_atom_in_ranges_from_the_fermi_level": {"−1.5 to 0 eV": 1.17, "−0.3 to 0 eV": 0.41, "0 to 0.3 eV": 0.18, "0 to 1.5 eV": 0.31}, "shares_at_the_fermi_level_percent": {"Pd 4d": 55, "Ba 5d": 12, "Au 5d": 2, "the rest": 30}, "states_at_the_fermi_level_per_eV_per_atom_of_its_element": {"Ba 5d": 0.11, "Pd 4d": 0.21, "Au 5d": 0.031}}, "ground_state": {"method": "r²SCAN", "program": "our DFT code", "energy_above_hull_meV_per_atom": 0, "magnetic_order": "none"}, "notes_on_the_results": {"notes": ["Within 1.5 eV of the Fermi level the density of states, per eV and atom and averaged over about 0.1 eV, is highest (3.01) at the lower end of that range. Within 1.5 eV of the Fermi level it is lowest (0.16) at +0.10 eV."]}, "run_times": {"this_property": ["Our DFT code, r²SCAN single point with density of states, 2 runs (12 atoms, 8×8×8 k-mesh, 14×14×14 k-mesh for the density of states): 48 to 53 s each on 16 vCPUs (AMD EPYC).", "Of these, the runs added for the analysis of the shells (methods run: r²SCAN) used 14 vCPU-minutes.", "Of these, the runs added for the analysis of the Fermi level (methods run: r²SCAN) used 13 vCPU-minutes.", "A calculation may also rest on runs that weren't added for it."]}}